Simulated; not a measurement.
{"formula": "BaLaBr5", "space_group": "C2/c", "property": "band gap", "method": {"name": "HSE06, without phonons or spin–orbit coupling, but for the values that name the coupling", "program": "dft"}, "notes": ["HSE06's band edges were sought on its k-mesh, at points where the ground state's bands lie at or near their edges, and where its own levels pointed to a narrower gap. So a place that symmetry doesn't fix is usually taken from those bands, and is only rough.", "The change that spin–orbit coupling makes to the gap is from HSE06 made self-consistent with it.", "Coordinates of k are in the reciprocal axes of the conventional cell."], "structure": {"cell": {"a": 5.898, "b": 20.629, "c": 7.306, "beta": 93.13}, "sites": [["Ba", "4e", 0, 0.174, 0.25], ["La", "4e", 0, 0.4209, 0.25], ["Br", "4e", 0, 0.8683, 0.25], ["Br", "8f", 0.0053, 0.3066, 0.991], ["Br", "8f", 0.25, 0.4645, 0.6047]], "relaxed_in": "r²SCAN+rVV10", "starting_structure": "a calculated one from the Alexandria database"}, "values": {"band_gap_eV": 4.43, "gap_type": "indirect", "valence_top_at": "Γ", "conduction_bottom_at": "near k = (0.13, 0, −0.33)", "least_direct_gap_eV": 4.52, "least_direct_gap_at": "Γ", "band_gap_with_spin_orbit_eV": 4.35, "least_direct_gap_with_spin_orbit_eV": 4.43}, "ground_state": {"method": "r²SCAN+rVV10", "program": "dft", "energy_above_hull_meV_per_atom": 13, "band_gap_eV": 3.6, "magnetic_order": "none"}, "notes_on_the_results": {"on_the_method": {"known_error": "In our tests on ten ionic halides to which it gave 4 to 6 eV, HSE06 was 1.1 to 2.6 eV narrower than the measured band gap."}}, "run_times": {"this_property": ["HSE06 single point with band energies, 2 runs (14 atoms): 20 s (15 k-points, bands at 8 k-points) and 29 s (10 k-points, bands at 7 k-points) on 16 vCPUs (Intel Xeon).", "r²SCAN+SOC single point with band energies (14 atoms, 15 k-points, with a search for the band edges over many further k-points): 30 s on 16 vCPUs (Intel Xeon).", "HSE06+SOC single point with band energies (14 atoms, 10 k-points, bands at 2 k-points): 2.5 min on 16 vCPUs (Intel Xeon).", "r²SCAN single point (14 atoms, 24 k-points): 10 s on 4 vCPUs (Intel Xeon).", "r²SCAN single point (14 atoms, 108 k-points): 14 s on 16 vCPUs (Intel Xeon).", "r²SCAN single point with band energies, 2 runs (14 atoms, 24 k-points): 10 s (bands at 32 k-points) and 13 s (bands at 81 k-points) on 16 vCPUs (Intel Xeon).", "Together these used 72 vCPU-minutes."]}}